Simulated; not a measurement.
{"formula": "SnGe", "space_group": "F-43m", "property": "pair of antisites", "of": {"defect": "Ge and Sn on each other's sites", "charge": 0}, "method": {"name": "r²SCAN supercell, relaxed in a fixed cell", "program": "dft", "known_error": "It wasn't checked against measurement; in seven tests a larger cell changed it by up to 0.34 eV, and may change it by more where the two atoms aren't neighbours or leave their sites."}, "notes": ["Two nearby atoms of unlike elements, from among Ge and Sn, were exchanged in a supercell of 54 atoms that repeats every 13.0 Å, and all atoms were relaxed in the fixed cell.", "The values leave out spin–orbit coupling.", "The remaining notes are on the crystal's structure and ground state.", "r²SCAN puts grey tin, the reference for Sn, about 0.1 eV per atom too far below white tin, the metal (against the real difference in Mehl et al., arXiv:2010.07168). So a metal's formation energy can be about 0.1 eV too high for each Sn atom, as our fit to measured intermetallics also finds, with a wide scatter. That changes its energy above the hull only where elemental Sn is a competing phase."], "caution": "The crystal's structure or ground state is in some doubt; see the notes after the results.", "values": {"energy_to_exchange_two_nearby_atoms_eV": 0.16}, "structure": {"cell": {"a": 6.129}, "sites": [["Sn", "4a", 0, 0, 0], ["Ge", "4c", 0.25, 0.25, 0.25]], "relaxed_in": "r²SCAN", "starting_structure": "a calculated one from the Alexandria database"}, "ground_state": {"method": "r²SCAN", "program": "dft", "energy_above_hull_meV_per_atom": 30, "magnetic_order": "none"}, "notes_on_the_results": {"notes": ["The pair is Ge–Sn (2.65 Å), whose exchange takes 0.16 eV.", "The mean distance to the atoms that were nearest to each site goes from 2.65 to 2.76 Å with Sn on Ge's site (3 Sn and 1 Ge) and from 2.65 to 2.54 Å with Ge on Sn's site (1 Sn and 3 Ge).", "A learned potential (PET-OMat) gave DFT its first guess, and found no other low minimum by pushing the atoms around this pair, leaving aside any in which it goes back.", "The remaining notes are on the crystal's structure and ground state.", "Only estimates put some other structures of this formula higher, so one may still be lower. They rest partly on a stored DFT result in the DFT code's r²SCAN+rVV10, shifted by a fit to the scale of the DFT code's r²SCAN, and partly on a structure that a learned potential relaxed, and DFT didn't.", "The ground state's bands, in r²SCAN, touch or overlap only slightly, and that functional can close a real gap."]}, "run_times": {"this_property": ["The learned potential PET-OMat, relaxations of a supercell with an antisite pair (54 atoms, 1 defect position): 27 s on 16 vCPUs (AMD EPYC).", "r²SCAN relaxation in a fixed cell, 2 runs (54 atoms, 2×2×2 k-mesh): 54 s (3 steps) and 61 s (4 steps) on 4 vCPUs (Intel Xeon 6975P-C).", "r²SCAN single point, 3 runs: from 2 s (2 atoms, 6×6×6 k-mesh) to 3.6 min (54 atoms, 5×5×5 k-mesh) on 4 vCPUs, summing to 3.7 min.", "Together these used 30 vCPU-minutes.", "Its runs, timed or not, include those on the perfect crystal."]}}